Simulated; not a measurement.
{"formula": "Yb2PdGe6", "space_group": "Amm2", "property": "plasma frequency and Fermi velocity", "method": {"name": "r²SCAN", "program": "The DFT code and BoltzTraP2 26.3.1", "known_error": "In our tests on 28 metals, its plasma frequencies missed the measured ones by 13% in the median and were mostly too high, most of all in the magnets Fe and FeSn, at 1.7 and 2.6 times the measured."}, "notes": ["BoltzTraP2 interpolated the bands from 1440 irreducible k-points. The sums over the Fermi surface are at 300 K, without spin–orbit coupling. The plasma frequency is Drude's, unscreened. All electrons are taken to have one mean free path λ, which isn't calculated. Correlations that make electrons heavier are left out.", "The remaining notes are on the crystal's structure and ground state.", "A real form can lie above another if it is made at high pressure or temperature. DFT can also misrank two forms, as r²SCAN puts rutile above anatase, and hcp Co above bcc.", "r²SCAN binds trivalent Yb too weakly, by about 0.6 eV for each Yb atom beyond its usual error, and divalent YbCl₂ by 0.4, in our tests against measurement. It also puts Yb's filled 4f levels too high, which narrows the gap of a compound of divalent Yb or closes it."], "caution": "The crystal's structure or ground state is in some doubt; see the notes after the results.", "structure": {"cell": {"a": 4.114, "b": 3.964, "c": 22.131}, "sites": [["Yb", "2a", 0, 0, 0], ["Yb", "2a", 0, 0, 0.3376], ["Pd", "2b", 0.5, 0, 0.5583], ["Ge", "2a", 0, 0, 0.6226], ["Ge", "2a", 0, 0, 0.7342], ["Ge", "2b", 0.5, 0, 0.1256], ["Ge", "2b", 0.5, 0, 0.2372], ["Ge", "2b", 0.5, 0, 0.4477], ["Ge", "2b", 0.5, 0, 0.8798]], "relaxed_in": "r²SCAN", "starting_structure": "a calculated one from the Materials Project"}, "values": {"plasma_frequency_eV": 3.74, "rms_fermi_velocity_1e5_m_per_s": 4.27, "resistivity_times_mean_free_path_1e-16_ohm_m2": 17.1, "lowest_plasma_frequency_eV": 1.92, "highest_plasma_frequency_eV": 4.4, "resistivity_times_mean_free_path_along_best_axis_1e-16_ohm_m2": 12.5, "resistivity_times_mean_free_path_along_worst_axis_1e-16_ohm_m2": 51.2}, "ground_state": {"method": "r²SCAN", "program": "dft", "energy_above_hull_meV_per_atom": 94, "magnetic_order": "none"}, "notes_on_the_results": {"notes": ["The plasma frequency is 4.40 eV along a, 4.33 along b and 1.92 along c, with a root mean square of 3.74. On their own k-mesh, these sums have 0.59 states per eV and atom at the Fermi level.", "The resistivity times λ is 12.5 × 10⁻¹⁶ Ω m² along a, 13.1 along b and 51.2 along c, with a harmonic mean of 17.1.", "The remaining notes are on the crystal's structure and ground state.", "Another structure of this formula, a measured one (COD 8100654) in space group Cmce, lies 92 meV per atom below the crystal.", "Spin–orbit coupling takes the ground state's density of states at the Fermi level from 0.63 to 1.31 per eV per atom. So large a change may come from a sharp peak, and is then unreliable."]}, "run_times": {"this_property": ["r²SCAN single point with band energies, 8 runs (9 atoms, 240 k-points): from 16 s (bands at 96 k-points) to 61 s (bands at 546 k-points) on 16 vCPUs (AMD EPYC), summing to 4.4 min.", "BoltzTraP2, band interpolation and Boltzmann transport, 4 runs (9 atoms, 18 bands): from 9 s (96 irreducible k-points) to 20 s (1,440 irreducible k-points) on 4 vCPUs (AMD EPYC), summing to 51 s.", "Together these used 73 vCPU-minutes."]}}